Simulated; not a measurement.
{"formula": "CuAl3P2Se2", "space_group": "P-4m2", "property": "point defect", "of": {"defect": "Mg on Al's site", "site": ["Al", "2f", 0.5, 0.5, 0.2558]}, "method": {"name": "r²SCAN supercell at one k-point, searched from several starting structures in PBEsol, corrected for its size, and set against HSE06's band edges", "program": "VASP 6.6.1, with our DFT code for the band edges and the permittivity, and pydefect 0.10.1 for the correction", "known_error": "Twenty-four acceptors' levels were 0.26 eV from measured ones on average, and mostly too deep; formation energies were 0.5 eV off for Schottky and Frenkel pairs, nearly all in halides, and a like calculation of neutral oxygen vacancies was 0.8 eV off."}, "notes": ["Only the nearest neighbours are listed, so longer bonds may be left out.", "The remaining notes are on the crystal's structure and ground state.", "r²SCAN puts Cu's and Ag's filled d levels too high, so such a compound's gap is typically 0.6 to 1.1 eV too narrow, and can close."], "values": {"host_band_gap_eV": 1.91, "stable_charges": [0, -1], "transition_levels": [{"charges": "0/-1", "above_valence_band_eV": 0.18, "below_conduction_band_eV": 1.73, "kind": "shallow acceptor"}], "formation_energy_with_fermi_level_at_valence_band_top_eV": {"0": 1.72, "-1": 1.9}, "formation_energy_with_fermi_level_in_mid_gap_eV": 0.94, "growth_for_these_energies": {"favours_the_defect": "most", "chemical_potentials_from_elements_at_0_K_eV": {"Mg": -2.15, "Al": -1.12}, "in_equilibrium_with": ["the phases into which the crystal would decompose, in its place", "solid AlP from the Materials Project", "solid CuAlSe₂ from the Materials Project", "solid Cu₂P from Alexandria", "solid MgAl₂Se₄ (structure by analogy)"]}}, "structure": {"cell": {"a": 3.891, "c": 11.126}, "sites": [["Cu", "1a", 0, 0, 0], ["Al", "1d", 0, 0, 0.5], ["Al", "2f", 0.5, 0.5, 0.2558], ["P", "2g", 0, 0.5, 0.3773], ["Se", "2g", 0, 0.5, 0.8731]], "relaxed_in": "r²SCAN", "starting_structure": "a calculated one, made by putting other elements into a structure from the Materials Project or the Crystallography Open Database and relaxing it with the learned potential PET-OMat"}, "ground_state": {"method": "r²SCAN", "program": "our DFT code", "energy_above_hull_meV_per_atom": 6, "magnetic_order": "none"}, "notes_on_the_results": {"notes": ["Charges from +1 to −1 were calculated, in a supercell of 64 atoms whose images lie 11.0 Å apart. There, at one mean-value k-point, away from Γ, VASP relaxed eight defect structures with PBEsol, and then, with r²SCAN, the best at each charge that the defect held. A relaxation stops, often at its first step in the second functional, once it is predicted to gain under 4 meV more in the first or 8 meV in the second, and that gain is counted. One that runs out of steps may have up to 50 meV left. The size correction (after Kumagai and Oba) uses a static permittivity of 9.1 to 9.2 by axis. Of two sites it is on the one that is lowest at a charge of −1, by 0.29 eV in PBEsol. Its other charges were started only there, and on another site its levels may differ.", "Aligned by the mean electrostatic potential, HSE06's valence-band top lies 0.67 eV below r²SCAN's, and its conduction-band bottom 0.03 eV above r²SCAN's, whose gap is 1.20 eV with the supercell's settings. Unless it is said below, a deep level stays put while those edges move, so its depth changes by that edge's shift.", "The level (0/−1) is shallow: no deeper state of its hole was found by a search that began in PBEsol, and a hydrogen-like model with a calculated band mass of 1.1 free-electron masses binds it by roughly 0.18 eV.", "At a charge of −1, it has 2 P at 2.49 Å and 2 Se at 2.51 Å, where Al had 2 P at 2.37 Å and 2 Se at 2.42 Å.", "These energies put the crystal 6 meV per atom above its competing phases of other formulas, which is within the functional's error, so it is taken as level with them, which narrows the chemical potentials' range or fixes them.", "With the Fermi level less than 0.01 eV below the conduction-band bottom its energy is below zero, so it would form until it had pushed the Fermi level back."]}, "run_times": {"this_property": ["Our DFT code, r²SCAN single point (8 atoms, 50 k-points): 7 s on 4 vCPUs (AMD EPYC).", "Our DFT code, HSE06 single point with band energies (8 atoms, 147 k-points, bands at 3 k-points): 71 s on 16 vCPUs (AMD EPYC).", "Our DFT code, r²SCAN single point with band energies (8 atoms, 128 k-points, bands at 4 k-points): 8 s on 4 vCPUs (AMD EPYC).", "Our DFT code, r²SCAN DFPT Γ-point phonons, permittivity and Born charges with their ground state (8 atoms, 128 k-points, further k-points of its own for the field's response): 35 s on 16 vCPUs (AMD EPYC).", "pydefect, finite-size charge corrections, 7 runs: 2 to 3 s each on 4 vCPUs (AMD EPYC), summing to 17 s.", "Its runs, timed or not, include those on the perfect crystal, and any on an element, but not those behind its hull of competing phases."]}}